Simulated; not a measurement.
{"guest": "O", "face": "NbSi₂(10-12)", "about": "O on the face and between the atoms under it. That bears on whether it gathers at the face of a growing film of NbSi2, or is buried in it. The face was cut from the crystal with a = 4.81, c = 6.61 Å, with Si outermost.", "coverage": "10 O atoms in the cell, or 9.8 on each nm². One goes under the face while the others stay on their sites.", "method": "Plane-wave PAW DFT in VASP 6.6.1, with its usual datasets at 450 eV. rev-vdW-DF2 made the structures, from the proposals of the learned potential PET-MAD. RPBE, BEEF-vdW and r²SCAN+rVV10 are single points on those, with all lengths scaled to each one's own lattice. The face is an ideal one, in a small cell with no other defect, and energies are electronic unless they say otherwise. The slab is Nb24Si52, 10.2 Å thick with its lowest 24 atoms held, in a cell of 1.02 nm² by 23.9 Å. Its k-mesh is 2×2 shifted for structures and 4×3 shifted for energies, which are extrapolated from a Gaussian smearing of 0.2 eV, and have a dipole correction. The slab's runs have no spin, and each state was tested for a magnet from one start in rev-vdW-DF2. As the clean slab relaxed, an atom moved by 0.39 Å from the ideal cut. Against rev-vdW-DF2's, lengths are +0.5% in RPBE, +0.0% in BEEF-vdW, -0.4% in r²SCAN+rVV10. A depth is measured from the surface that a ball of radius 4 Å traces as it rolls over the film's nuclei. An atom is on the face where that is negative, shallow down to 2.15 Å, and deep from there to 4.3 Å.", "search": "PET-MAD relaxed 64 layers on the lone atom's sites, and DFT 3 of them. The layer is the lowest whose atoms all stay apart and on the face. It was then lowered by 2 moves of a single atom each to a better site on the face. The atom that goes under is PET-MAD's most weakly bound, among those whose removal moves no other by over 0.9 Å, if there are any. PET-MAD relaxed 480 starts of that atom, on the face and under it, and found 158 minima that leave the other atoms on their sites. DFT relaxed the lowest few of each zone. A zone's state is the lowest that ended there. Any structure in which whole planes of the film had slid was set aside, even if lower, since these values are for the unfaulted film. PET-MAD then tried 96 bands between near minima, and 48 pushes of the atom. A top is the highest saddle that DFT converged on the lowest route that was found between two states, and was followed down on both sides. A route may begin at any site on the face whose depth is less than −0.8 Å, since moves along the face are taken to be easier. A lower state or route may exist, and a hop this near the face needn't have the bulk's barrier. Last, as a test, each buried state with a film atom over 0.6 Å off its clean site was shaken at random, by about 0.08 Å an atom, and relaxed again. One such shake can miss an unstable state.", "known_errors": ["Our check against measurements, mostly quoted ones, had only lone atoms in pure metals, with no halogen and only two on a lattice site. It added the interstitials' zero-point energies. For the deepest H's energy against the enthalpy of solution in the bulk, in 14 cases (H), rev-vdW-DF2 was off by a mean 0.11 eV (24% of their mean size), and by 21% in the changes between them, which met our mark. The first figure is 42% in RPBE, 52% in BEEF-vdW and 23% in r²SCAN+rVV10. For the face's state against the deepest, beside the enthalpy of segregation, in 15 cases (C, S, Si and H), rev-vdW-DF2 was off by a mean 0.29 eV (23% of their mean size), and by 56% in the changes between them, which missed our mark. The first figure is 25% in RPBE, 25% in BEEF-vdW and 30% in r²SCAN+rVV10. Those on a lattice site were off by 0.70 eV (50%) and 0.75 eV (79%), against measurements that we had marked beforehand as weak.", "For the barriers against measured ones, most of which are of diffusion in the bulk and were set beside the inner hop's, in 15 cases (C, H, N and O), rev-vdW-DF2 was off by a mean 0.24 eV (18% of their mean size), and by 34% in the changes between them, which missed our mark. The first figure is 17% in RPBE, 19% in BEEF-vdW and 19% in r²SCAN+rVV10.", "In random samples, the differences between a case's states and tops moved by a mean 0.01 eV (1% of their mean size) and at most 0.10 eV, in 174 cases, with two more k-points each way in rev-vdW-DF2. Lone atoms' formation energies then moved by a mean 0.01 eV (1% of their mean size) and at most 0.14 eV, in 171 cases. The Bader charges' grid wasn't tested.", "Our DFT code, a second code with its own datasets, differed on the energies between states and tops by a mean 0.02 eV (1% of their mean size) and at most 0.14 eV, in 122 cases, and in r²SCAN+rVV10 by a mean 0.02 eV (1% of their mean size) and at most 0.15 eV, in 122 cases. It didn't repeat the formation energies.", "On lattice sites, a larger slab moved those differences in rev-vdW-DF2 by a mean 0.11 eV (13% of their mean size) and at most 0.53 eV, in 18 cases, and the formation energies by a mean 0.09 eV (5% of their mean size) and at most 0.59 eV, in 20 cases.", "Between the atoms, a larger slab moved those differences in rev-vdW-DF2 by a mean 0.08 eV (4% of their mean size) and at most 0.37 eV, in 9 cases, and the formation energies by a mean 0.05 eV (4% of their mean size) and at most 0.20 eV, in 9 cases.", "With three times the starts, on the same potential, 1 of 119 states and 1 of 15 tops were new or over 0.05 eV lower."], "states": {"on the face": {"mean_formation_energy_eV": {"from": "H2O less H2, in the gas", "rev-vdW-DF2": -1.39, "RPBE": -0.98, "BEEF-vdW": -1.28, "r²SCAN+rVV10": -1.49, "range": "0.51 eV, 40% of their mean size", "signs": "agree"}, "in_rev-vdW-DF2": {"depth_Å": -1.1, "height_over_the_clean_face's_outermost_atoms_Å": 0.42, "nearest_neighbours_Å": {"Si": [1.69], "Nb": [2.12, 2.2]}, "nearest_other_guest_Å": 2.77, "bader_charge_e": -1.37, "largest_move_of_a_film_atom_Å": 1.23, "strain_energy_of_the_film_without_its_guests_on_the_structures_mesh_eV": 4.41, "wavenumbers_cm-1": "313 385 601", "it_and_its_neighbours_Å": "O 0.00 0.00 0.42; Si -1.68 -0.14 0.29; Nb 1.22 1.37 -0.63; Nb 0.05 -1.48 -1.21; O 1.25 -2.68 -0.06; O 0.00 5.18 0.23; O -2.39 4.23 0.91; O 2.37 1.21 1.18; O 2.36 4.29 1.23; O 4.76 0.16 0.33; O 4.75 5.15 0.22; O -4.58 2.57 1.07; O 3.25 -3.72 1.31"}}, "shallow": {"energy_over_that_on_the_face_eV": {"rev-vdW-DF2": 0.27, "RPBE": 0.41, "BEEF-vdW": 0.24, "r²SCAN+rVV10": 0.2, "range": "0.21 eV, 75% of their mean size", "signs": "agree"}, "in_rev-vdW-DF2": {"depth_Å": 0.87, "height_over_the_clean_face's_outermost_atoms_Å": -0.85, "nearest_neighbours_Å": {"Si": [1.64], "Nb": [2.13]}, "nearest_other_guest_Å": 2.56, "bader_charge_e": -1.46, "largest_move_of_a_film_atom_Å": 1.44, "strain_energy_of_the_film_without_its_guests_on_the_structures_mesh_eV": 5.34, "wavenumbers_cm-1": "283 380 775", "it_and_its_neighbours_Å": "O 0.00 0.00 -0.85; Si 0.39 0.12 0.75; Nb -1.75 0.91 -1.65; O -1.66 2.64 -0.13; O -2.87 -0.05 0.17; O 4.46 -1.11 0.91; O -0.55 -4.06 1.15; O -0.68 -0.90 1.45; O 1.86 -5.15 0.37; O 1.99 -0.19 0.83; O 2.17 -2.78 1.10; O 0.24 1.65 1.26"}}, "deep": {"energy_over_that_on_the_face_eV": {"rev-vdW-DF2": 2.66, "RPBE": 2.8, "BEEF-vdW": 2.75, "r²SCAN+rVV10": 2.75, "range": "0.14 eV, 5% of their mean size", "signs": "agree"}, "in_rev-vdW-DF2": {"depth_Å": 3.14, "height_over_the_clean_face's_outermost_atoms_Å": -3.36, "nearest_neighbours_Å": {"Si": [1.73, 1.74], "Nb": [2.29]}, "nearest_other_guest_Å": 4.22, "bader_charge_e": -1.66, "largest_move_of_a_film_atom_Å": 1.31, "strain_energy_of_the_film_without_its_guests_on_the_structures_mesh_eV": 5.02, "wavenumbers_cm-1": "292 343 643", "it_and_its_neighbours_Å": "O 0.00 0.00 -3.36; Si -0.86 -0.58 -4.75; Si 0.89 0.38 -1.92; Nb -1.82 1.37 -3.16; O 0.61 4.64 0.00; O -0.69 1.90 0.35; O -3.06 0.89 0.92; O 1.73 -2.13 1.20; O 1.67 1.04 1.39; O 4.12 -3.19 0.36; O 4.07 1.77 0.25; O 4.38 -0.78 1.13; O 2.64 3.60 1.35"}}}, "barriers": {"rates": "By transition-state theory for one atom, at kT/h over the highest in free energy of the top and the two states, with no tunnelling or count of equivalent paths. Only that atom vibrates, harmonically and as in rev-vdW-DF2, with modes under 50 cm⁻¹ raised to that. At a top it has the two modes across its own motion.", "°C": [200, 300, 400], "from the face to the shallow state": {"route": "PET-MAD's route has 13 saddles, of which DFT tried the highest 4. DFT tried the tops of 3 routes.", "inward": {"barrier_eV": {"rev-vdW-DF2": 2.29, "RPBE": 2.18, "BEEF-vdW": 2.13, "r²SCAN+rVV10": 2.3, "range": "0.17 eV, 8% of their mean size"}, "rev-vdW-DF2_zero_point_change_to_the_top_eV": -0.02, "rev-vdW-DF2_prefactor_at_300_°C_per_s": "7.1e+12", "log10_rate_constant_per_s": {"rev-vdW-DF2": [-11.3, -7.1, -4.1], "RPBE": [-10.2, -6.2, -3.3], "BEEF-vdW": [-9.7, -5.7, -2.9], "r²SCAN+rVV10": [-11.5, -7.2, -4.2], "range": [1.8, 1.5, 1.3]}}, "outward": {"no_single_barrier_or_rate": "On PET-MAD the route passes a minimum 1.3 eV under this state, at a depth of 0.3 Å, from which it has to climb 3.1 eV. If it is that deep, it would hold the atom, and the top's height wouldn't give the time that this way takes.", "top_over_this_state_eV": {"rev-vdW-DF2": 2.02, "RPBE": 1.77, "BEEF-vdW": 1.89, "r²SCAN+rVV10": 2.1, "range": "0.33 eV, 17% of their mean size"}}, "top_in_rev-vdW-DF2": {"depth_Å": 0.89, "height_over_the_clean_face's_outermost_atoms_Å": -0.81, "nearest_neighbours_Å": {"Si": [1.6], "Nb": [2.22]}, "nearest_other_guest_Å": 2.73, "bader_charge_e": -1.5, "largest_move_of_a_film_atom_Å": 1.51, "strain_energy_of_the_film_without_its_guests_on_the_structures_mesh_eV": 6.76, "wavenumbers_cm-1": "295 730", "it_and_its_neighbours_Å": "O 0.00 0.00 -0.81; Si 0.22 -0.27 0.75; Nb -1.78 1.05 -1.61; O 3.11 2.88 0.00; O 1.69 -0.70 1.22; O -1.01 -0.76 1.65; O 4.08 -3.91 1.09; O 4.30 -0.72 1.22; O -2.99 -4.72 0.38; O -2.96 -0.06 0.13; O -3.30 -2.35 1.71; O -4.40 1.84 1.23"}, "minima_on_its_two_sides_in_rev-vdW-DF2": {"outer": {"is": "with a further guest on another site", "depth_Å": 0.13, "eV_against_the_top_on_the_structures_mesh": -1.24}, "inner": {"is": "shallow", "depth_Å": 1.03, "eV_against_the_top_on_the_structures_mesh": -0.99}}}, "from the shallow state to the deep state": {"route": "PET-MAD's route has 10 saddles, of which DFT tried the highest 1. DFT tried the tops of 2 routes.", "inward": {"no_single_barrier_or_rate": "On PET-MAD the route passes a minimum 1.3 eV under this state, at a depth of 0.3 Å, from which it has to climb 4.7 eV. If it is that deep, it would hold the atom, and the top's height wouldn't give the time that this way takes.", "top_over_this_state_eV": {"rev-vdW-DF2": 3.19, "RPBE": 3.14, "BEEF-vdW": 3.33, "r²SCAN+rVV10": 3.49, "range": "0.35 eV, 11% of their mean size"}}, "outward": {"no_single_barrier_or_rate": "In rev-vdW-DF2 on the structures' mesh, the route passes a minimum 1.39 eV under this state, at a depth of 1.0 Å, from which it has to climb 0.99 eV. That minimum would hold the atom, and the top's height wouldn't give the time that this way takes.", "top_over_this_state_eV": {"rev-vdW-DF2": 0.8, "RPBE": 0.76, "BEEF-vdW": 0.81, "r²SCAN+rVV10": 0.93, "range": "0.17 eV, 21% of their mean size"}}, "top_in_rev-vdW-DF2": {"depth_Å": 2.4, "height_over_the_clean_face's_outermost_atoms_Å": -2.91, "nearest_neighbours_Å": {"Si": [1.69, 2.06], "Nb": [1.99]}, "nearest_other_guest_Å": 3.39, "bader_charge_e": -1.5, "largest_move_of_a_film_atom_Å": 1.3, "strain_energy_of_the_film_without_its_guests_on_the_structures_mesh_eV": 5.38, "wavenumbers_cm-1": "250 688", "it_and_its_neighbours_Å": "O 0.00 0.00 -2.91; Si 1.33 -0.35 -1.91; Nb -1.81 0.78 -3.17; Si -0.47 -1.14 -4.55; O 0.82 3.99 -0.05; O -0.45 1.23 0.22; O -2.86 0.28 0.95; O 1.97 -2.79 1.19; O 1.86 0.42 1.35; O 4.40 -3.86 0.42; O 4.27 1.15 0.26; O 4.59 -1.41 1.18; O 2.84 3.00 1.35"}, "minima_on_its_two_sides_in_rev-vdW-DF2": {"outer": {"is": "shallow", "depth_Å": 1.44, "eV_against_the_top_on_the_structures_mesh": -1.03}, "inner": {"is": "deep", "depth_Å": 3.14, "eV_against_the_top_on_the_structures_mesh": -0.78}}}}, "doubts": ["Some of these results are doubtful; see the notes after them."], "notes_on_the_results": {"doubts": ["The layer has rebuilt the face, with one of the film's atoms 1.2 Å off its clean site. The film's sites are counted from that form, and other such forms may be lower.", "The state on the face isn't the lowest that was found. A structure with one of the layer's guests under the face lies 0.48 eV lower, in rev-vdW-DF2 on the structures' mesh, and such structures weren't sought for themselves.", "The shallow state isn't the lowest that was found. A structure with a further guest on another site lies 0.19 eV lower, in rev-vdW-DF2 on the structures' mesh, and such structures weren't sought for themselves."]}, "run_times": ["rev-vdW-DF2 single points on a crystal at several volumes in VASP (9 atoms): 774 s on 16 vCPUs (AMD EPYC).", "RPBE single points on a crystal at several volumes in VASP (9 atoms): 153 s on 16 vCPUs (AMD EPYC).", "BEEF-vdW single points on a crystal at several volumes in VASP (9 atoms): 795 s on 16 vCPUs (AMD EPYC).", "r²SCAN+rVV10 single points on a crystal at several volumes in VASP (9 atoms): 637 s on 16 vCPUs (AMD EPYC).", "a search with the learned potential PET-MAD, 13 runs (76 to 86 atoms): 26 to 7,752 s each on 16 vCPUs (AMD EPYC, Intel Xeon).", "rev-vdW-DF2 relaxation of a slab in VASP, with the learned potential PET-MAD choosing the steps, 27 runs (76 to 86 atoms): 483 to 1,517 s each on 16 vCPUs (AMD EPYC, Intel Xeon).", "rev-vdW-DF2 single point on a slab in VASP, with Bader's charges by critic2, 8 runs (76 to 86 atoms): 550 to 1,452 s each on 16 vCPUs (AMD EPYC, Intel Xeon).", "RPBE, BEEF-vdW and r²SCAN+rVV10 single points on a slab in VASP, 6 runs (76 to 86 atoms): 2,709 to 8,023 s each on 16 vCPUs (AMD EPYC, Intel Xeon).", "rev-vdW-DF2 test for spin in VASP (76 atoms): 903 s on 16 vCPUs (AMD EPYC).", "rev-vdW-DF2 test for spin, force constants of a guest, and single point without it in VASP, 4 runs (86 atoms): 1,835 to 2,527 s each on 16 vCPUs (AMD EPYC, Intel Xeon).", "rev-vdW-DF2 test for spin, force constants of a guest, and single point without it in VASP (86 atoms): 1,169 s on 32 vCPUs (AMD EPYC).", "rev-vdW-DF2 search for a saddle in VASP, with the learned potential PET-MAD choosing the steps, 8 runs (86 atoms): 1,012 to 2,549 s each on 16 vCPUs (AMD EPYC, Intel Xeon).", "rev-vdW-DF2 relaxations from a saddle's two sides in VASP, with the learned potential PET-MAD choosing the steps, 2 runs (86 atoms): 2,193 to 2,429 s each on 16 vCPUs (AMD EPYC).", "rev-vdW-DF2 band between two minima in VASP, with the learned potential PET-MAD choosing the steps (86 atoms): 8,788 s on 32 vCPUs (AMD EPYC).", "rev-vdW-DF2 relaxation of a molecule, and its single points in four functionals, in VASP, 2 runs (2 to 3 atoms): 132 to 209 s each on 16 vCPUs (AMD EPYC)."]}